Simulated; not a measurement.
{"property": "core-level binding energies and their shifts (XPS)", "surface": "Ru(0001), with a quarter layer of O in hcp hollows (2×2)", "species": "RuCpEt(CO)2 (dicarbonyl(cyclopentadienyl)(ethyl)ruthenium), after a reaction on the surface. It is split into C7H5O2Ru (bonded to the surface's Ru) and C2H5 (bonded to the surface's Ru). Within the adsorbate 1 Ru–C bond opened.", "structure_from": "r²SCAN+rVV10 in our DFT code relaxed it, after a search with a learned potential. That search was for the whole adsorbate and met this product on the way, so other products may lie lower, and the barrier to it wasn't calculated. In that functional it lies at -3.54 eV from the clean slab and the free adsorbate.", "series": ["Core levels of the products of the adsorption of compounds of Ru on Ru(0001), with a quarter layer of O in hcp hollows (2×2), changing the ligands", "Core levels of the products of the adsorption of RuCpEt(CO)2 on metals with adsorbed O, changing the metal, with its usual cover of O", "Core levels of the products of the adsorption of RuCpEt(CO)2 on the metals, nitrides and oxides that meet in selective deposition, changing the surface", "Core levels of the products of the adsorption of RuCpEt(CO)2 on Ru(0001), changing how the surface is ended"], "slab": "The slab was cut from the bulk crystal, with 4 atomic layers. The lowest 2 are held at the bulk's places. Here its cell has 65 Ru, 6 O, 9 C and 10 H in all, on 1.01 nm², which makes 0.99 of the added species per nm².", "definition": "A binding energy is the energy that takes one electron out of that atom's core shell, with the other electrons relaxed and the nuclei held, as in the main line of an X-ray photoelectron spectrum (XPS). It counts from the Fermi level. For a shift from a gas, the clean face's work function is added. A shift is this line less the other, so that a positive one is a higher binding energy. Its initial-state part is the change in the depth of the shell's Kohn–Sham level without a hole, and its final-state part is the rest, which is negative where the hole is better screened. Satellites, multiplets and vibrations are left out.", "method": "Plane-wave PAW DFT in VASP 6.6.1, in r²SCAN, RPBE and PBEsol, all on that one structure, with a cutoff of 450 eV, real-space projectors, Gaussian smearing of 0.15 eV, a shifted 3×3 mesh, and the Coulomb kernel cut off across the vacuum. The PAW files are Ru, O, C and H. Each energy is the difference of two self-consistent total energies, with and without the hole (ΔSCF). The hole is spherical and has no spin, and the rest of the core is frozen. The runs have no spin. The electron goes to the Fermi level. Our own classical correction, for a charge and its mirror image with the calculated dipole, takes out the repulsion of the hole's periodic images. Charges are Bader's, from critic2, and count the hole's own. They're only a rough guide to a shift, since a hole makes its atom's basin swell, and the border between two atoms of one element moves easily. So a species' gain of Bader electrons overstates what the hole draws from the slab, most of all where its atom is bonded to the surface. A bond here is a distance within about 0.4 Å of the sum of two covalent radii.", "scale": "The calculation gives only differences, so each functional is made to match one measured line of each element, which no shift depends on: Ru 3d5/2 at 280 eV from the Fermi level in ruthenium (as given by the X-Ray Data Booklet); O 1s at 539.9 eV in H2O gas (as given by Ozaki et al., 2016); C 1s at 290.84 eV in CH4 gas (as given by Wang and Chong, 2025).", "known_errors": "Our lab check was on faces of metals, clean and with atoms or small molecules. r²SCAN missed 19 measured shifts of the substrate's own top atoms by 0.07 eV on average, or 20% of their mean size (RPBE by 0.06 eV and PBEsol by 0.06 eV), and by 0.1 at most, and had the right sign in 15 of the 15 of 0.2 eV or more. It missed 34 binding energies by 0.20 eV on average, or 0.05% (RPBE by 0.26 eV and PBEsol by 0.27 eV), and by 0.7 at most. In a change of those from one species or surface to another it missed by 0.29 eV, or 23% of the changes' mean size. That met our own marks. It had no case like this one, with such a species on this sort of substrate, so these values' errors may be larger. A transition metal's own line in a compound is less sure: r²SCAN missed 6 measured shifts of Ti, Cr, Fe and Co between gases by 0.45 eV on average, or 18% (HSE06 by 0.30 eV). On the molecules by which we chose the PAW files, r²SCAN's shifts differed on average from those of all-electron PySCF, whose whole core relaxes, by 0.34 eV for Ru (5%; 3 molecules; 0.07 eV in the final-state part alone), 0.03 eV for O (2%; 8 molecules; 0.05 eV in the final-state part alone) and 0.05 eV for C (1%; 10 molecules; 0.03 eV in the final-state part alone). In tests on Al, Cu or Ru, a line moved by 0.02 eV on average and 0.07 at most with the holes twice as far apart, at the same coverage (6 holes, in PBEsol); by 0.01 eV on average and 0.02 at most with a finer k-mesh (6 holes, in PBEsol); by 0.04 eV on average and 0.14 at most with a cutoff of 600 eV and exact projectors (6 holes, in r²SCAN). At the top of a tall species the holes' distance moved one by 0.11 eV. No thicker slab of a metal was tested. No shift of a surface species from a free molecule was checked against measurements, and such a one also has the error of the face's vacuum level. The lines are for this coverage, and include the field of the species in the other cells. In three PBEsol tests outside metals, a quarter of the coverage moved a line by 0.14 to 0.37 eV, or 14 to 27% of the species' change to the vacuum level. A line also depends on its structure: bonds 0.02 Å shorter moved one molecule's Hf 4f by 0.22 eV.", "substrate": {"about": "Its own lines are of a hole in a supercell of 96 atoms of the bulk crystal, at the slab's calculated lattice. The scales' crystals have lattices of their own, so even a pure metal's line can differ a little from the one that sets its scale.", "binding_energy_eV": {"Ru 3d5/2": {"r²SCAN": 279.99, "RPBE": 280.0, "PBEsol": 279.99}}, "clean_face's_work_function_eV": {"r²SCAN": 5.21, "RPBE": 5.02, "PBEsol": 5.3}, "work_function_with_the_species_in_r²SCAN_eV": 4.07}, "lines": [{"line": "Ru 3d5/2", "atom": "Ru1", "which_is": "Ru in C7H5O2Ru, bonded to 7 C, and to 2 Ru of the surface", "atoms_like_it_with_itself": 1, "bond_lengths_ang": {"C": "1.95 to 2.27", "surface Ru": [2.68, 2.69]}, "height_over_the_clean_face's_outermost_heavy_atom_ang": 1.2, "binding_energy_eV": {"r²SCAN": 280.4, "RPBE": 280.35, "PBEsol": 280.31}, "shifts": [{"from": "the substrate's own line", "eV": {"r²SCAN": 0.4, "RPBE": 0.36, "PBEsol": 0.32}, "initial-state_part_in_r²SCAN_eV": -0.01, "final-state_part_in_r²SCAN_eV": 0.41}, {"from": "free RuCpEt(CO)2's Ru bonded to 8 C", "eV": {"r²SCAN": -1.67, "RPBE": -1.7, "PBEsol": -1.47}, "initial-state_part_in_r²SCAN_eV": 1.1, "final-state_part_in_r²SCAN_eV": -2.77}], "in_r²SCAN": {"bader_charge_without_and_with_the_hole_e": [0.59, 0.24], "species'_gain_of_bader_electrons_with_the_hole": 1.03, "correction_for_the_hole's_images_already_included_eV": 0.0}}, {"line": "O 1s", "atom": "O2", "which_is": "O in C7H5O2Ru, bonded to C, and to Ru of the surface", "atoms_like_it_with_itself": 2, "bond_lengths_ang": {"C": [1.24], "surface Ru": [2.15]}, "height_over_the_clean_face's_outermost_heavy_atom_ang": 0.9, "binding_energy_eV": {"r²SCAN": 531.13, "RPBE": 531.12, "PBEsol": 531.28}, "shifts": [{"from": "free RuCpEt(CO)2's O bonded to C", "eV": {"r²SCAN": -2.45, "RPBE": -2.48, "PBEsol": -2.22}, "initial-state_part_in_r²SCAN_eV": 0.48, "final-state_part_in_r²SCAN_eV": -2.93}], "in_r²SCAN": {"bader_charge_without_and_with_the_hole_e": [-1.13, -0.75], "species'_gain_of_bader_electrons_with_the_hole": 0.86, "correction_for_the_hole's_images_already_included_eV": 0.0}}, {"line": "C 1s", "atom": "C3", "which_is": "C in C7H5O2Ru, bonded to O and Ru, and to 3 Ru of the surface", "atoms_like_it_with_itself": 2, "bond_lengths_ang": {"O": [1.24], "Ru": [1.95], "surface Ru": [2.16, 2.21, 2.21]}, "height_over_the_clean_face's_outermost_heavy_atom_ang": 0.4, "binding_energy_eV": {"r²SCAN": 285.54, "RPBE": 285.53, "PBEsol": 285.74}, "shifts": [{"from": "free RuCpEt(CO)2's C bonded to O and Ru", "eV": {"r²SCAN": -1.93, "RPBE": -1.83, "PBEsol": -1.64}, "initial-state_part_in_r²SCAN_eV": 1.16, "final-state_part_in_r²SCAN_eV": -3.09}], "in_r²SCAN": {"bader_charge_without_and_with_the_hole_e": [0.5, -0.2], "species'_gain_of_bader_electrons_with_the_hole": 1.08, "correction_for_the_hole's_images_already_included_eV": 0.0}}, {"line": "C 1s", "atom": "C4", "which_is": "C in C2H5, bonded to 2 H and C, and to 2 Ru of the surface", "atoms_like_it_with_itself": 1, "bond_lengths_ang": {"H": [1.11, 1.11], "C": [1.52], "surface Ru": [2.16, 2.5]}, "height_over_the_clean_face's_outermost_heavy_atom_ang": 0.8, "binding_energy_eV": {"r²SCAN": 283.68, "RPBE": 283.75, "PBEsol": 283.85}, "shifts": [{"from": "free RuCpEt(CO)2's C bonded to 2 H, C and Ru", "eV": {"r²SCAN": -0.54, "RPBE": -0.64, "PBEsol": -0.45}, "initial-state_part_in_r²SCAN_eV": 1.88, "final-state_part_in_r²SCAN_eV": -2.42}], "in_r²SCAN": {"bader_charge_without_and_with_the_hole_e": [-0.22, -1.08], "species'_gain_of_bader_electrons_with_the_hole": 0.78, "correction_for_the_hole's_images_already_included_eV": -0.01}}, {"line": "C 1s", "atom": "C5", "which_is": "C in C7H5O2Ru, bonded to H, 2 C and Ru", "atoms_like_it_with_itself": 5, "bond_lengths_ang": {"H": [1.08], "C": [1.42, 1.43], "Ru": [2.25]}, "height_over_the_clean_face's_outermost_heavy_atom_ang": 2.6, "binding_energy_eV": {"r²SCAN": 284.68, "RPBE": 284.69, "PBEsol": 284.77}, "shifts": [{"from": "free RuCpEt(CO)2's C bonded to H, 2 C and Ru", "eV": {"r²SCAN": -0.86, "RPBE": -0.94, "PBEsol": -0.78}, "initial-state_part_in_r²SCAN_eV": 1.17, "final-state_part_in_r²SCAN_eV": -2.03}], "in_r²SCAN": {"bader_charge_without_and_with_the_hole_e": [-0.14, -1.23], "species'_gain_of_bader_electrons_with_the_hole": 0.81, "range_of_the_like_atoms'_initial-state_shifts_from_this_one_eV": [-0.05, 0.03], "correction_for_the_hole's_images_already_included_eV": -0.04}}, {"line": "C 1s", "atom": "C6", "which_is": "C in C2H5, bonded to 3 H and C", "atoms_like_it_with_itself": 1, "bond_lengths_ang": {"H": [1.09, 1.09, 1.1], "C": [1.52]}, "height_over_the_clean_face's_outermost_heavy_atom_ang": 1.9, "binding_energy_eV": {"r²SCAN": 284.17, "RPBE": 284.23, "PBEsol": 284.19}, "shifts": [{"from": "free RuCpEt(CO)2's C bonded to 3 H and C", "eV": {"r²SCAN": -0.75, "RPBE": -0.82, "PBEsol": -0.66}, "initial-state_part_in_r²SCAN_eV": 1.19, "final-state_part_in_r²SCAN_eV": -1.94}], "in_r²SCAN": {"bader_charge_without_and_with_the_hole_e": [-0.02, -1.1], "species'_gain_of_bader_electrons_with_the_hole": 0.64, "correction_for_the_hole's_images_already_included_eV": -0.05}}, {"line": "Ru 3d5/2", "atom": "Ru7", "which_is": "surface Ru bonded to O and 9 Ru, and to C and Ru of the species", "atoms_like_it_with_itself": 2, "bond_lengths_ang": {"O": [2.05], "Ru": "2.61 to 2.83", "species C": [2.21], "species Ru": [2.68]}, "height_over_the_clean_face's_outermost_heavy_atom_ang": -1.1, "binding_energy_eV": {"r²SCAN": 280.18, "RPBE": 280.18, "PBEsol": 280.18}, "shifts": [{"from": "the substrate's own line", "eV": {"r²SCAN": 0.18, "RPBE": 0.18, "PBEsol": 0.18}, "initial-state_part_in_r²SCAN_eV": 0.18, "final-state_part_in_r²SCAN_eV": 0.0}], "in_r²SCAN": {"bader_charge_without_and_with_the_hole_e": [0.27, -0.06], "correction_for_the_hole's_images_already_included_eV": 0.0}}, {"line": "Ru 3d5/2", "atom": "Ru8", "which_is": "surface Ru bonded to O and 9 Ru, and to 2 C of the species", "atoms_like_it_with_itself": 1, "bond_lengths_ang": {"O": [2.06], "Ru": "2.65 to 2.82", "species C": [2.16, 2.17]}, "height_over_the_clean_face's_outermost_heavy_atom_ang": -0.9, "binding_energy_eV": {"r²SCAN": 280.28, "RPBE": 280.28, "PBEsol": 280.27}, "shifts": [{"from": "the substrate's own line", "eV": {"r²SCAN": 0.28, "RPBE": 0.28, "PBEsol": 0.28}, "initial-state_part_in_r²SCAN_eV": 0.27, "final-state_part_in_r²SCAN_eV": 0.01}], "in_r²SCAN": {"bader_charge_without_and_with_the_hole_e": [0.39, 0.06], "correction_for_the_hole's_images_already_included_eV": 0.0}}, {"line": "Ru 3d5/2", "atom": "Ru9", "which_is": "surface Ru bonded to 9 Ru, and to O and C of the species", "atoms_like_it_with_itself": 2, "bond_lengths_ang": {"Ru": "2.56 to 2.75", "species O": [2.16], "species C": [2.24]}, "height_over_the_clean_face's_outermost_heavy_atom_ang": -1.2, "binding_energy_eV": {"r²SCAN": 279.78, "RPBE": 279.8, "PBEsol": 279.82}, "shifts": [{"from": "the substrate's own line", "eV": {"r²SCAN": -0.21, "RPBE": -0.19, "PBEsol": -0.18}, "initial-state_part_in_r²SCAN_eV": -0.19, "final-state_part_in_r²SCAN_eV": -0.02}], "in_r²SCAN": {"bader_charge_without_and_with_the_hole_e": [0.19, -0.12], "range_of_the_like_atoms'_initial-state_shifts_from_this_one_eV": [0.0, 0.06], "correction_for_the_hole's_images_already_included_eV": 0.0}}, {"line": "Ru 3d5/2", "atom": "Ru10", "which_is": "surface Ru bonded to O and 9 Ru, and to C of the species", "atoms_like_it_with_itself": 2, "bond_lengths_ang": {"O": [2.04], "Ru": "2.54 to 2.88", "species C": [2.16]}, "height_over_the_clean_face's_outermost_heavy_atom_ang": -1.1, "binding_energy_eV": {"r²SCAN": 280.21, "RPBE": 280.19, "PBEsol": 280.18}, "shifts": [{"from": "the substrate's own line", "eV": {"r²SCAN": 0.21, "RPBE": 0.19, "PBEsol": 0.19}, "initial-state_part_in_r²SCAN_eV": 0.2, "final-state_part_in_r²SCAN_eV": 0.01}], "in_r²SCAN": {"bader_charge_without_and_with_the_hole_e": [0.33, -0.01], "range_of_the_like_atoms'_initial-state_shifts_from_this_one_eV": [0.0, 0.12], "correction_for_the_hole's_images_already_included_eV": 0.0}}], "agreement_of_the_functionals": {"shifts_whose_sign_they_agree_on": 11, "shifts_whose_sign_they_disagree_on": 0, "their_mean_span": "0.13 eV, or 15% of the shifts' mean size"}, "clean_face's_top_atoms'_binding_energies_in_r²SCAN_eV": ["O bonded to 3 Ru, 0.0 Å deep: 530.12", "Ru bonded to O and 9 Ru, 1.1 Å deep: 280.10", "Ru bonded to 9 Ru, 1.2 Å deep: 279.49", "Ru bonded to 12 Ru, 3.2 Å deep: 280.20"], "structure": {"about": "In Å, with z along the outward normal. The atoms with lines are numbered, and the rest of the species and the slab's nearest atoms follow.", "cell_ang": [[10.788, 0.0, 0.0], [-5.394, 9.343, 0.0], [0.0, 0.0, 22.0]], "atoms": ["Ru1 0.00 0.00 0.00", "O2 -2.59 -1.43 -0.30", "C3 -1.62 -0.79 -0.75", "C4 -6.36 -0.64 -0.37", "C5 1.22 -1.29 1.38", "C6 -5.35 -0.80 0.75", "Ru7 -0.14 -1.42 -2.27", "Ru8 -1.49 0.87 -2.11", "Ru9 -0.16 3.25 -2.42", "Ru10 -5.57 -1.35 -2.25", "C 1.62 0.06 1.58", "C -0.16 -1.39 1.73", "C -0.61 -0.11 2.15", "C 0.49 0.79 2.05", "H 2.60 0.47 1.37", "H 1.84 -2.10 1.02", "H -0.76 -2.28 1.64", "H -1.61 0.14 2.46", "H 0.47 1.85 2.25", "H -4.52 -0.09 0.64", "H -4.93 -1.80 0.77", "H -5.83 -0.60 1.72", "H -7.24 -1.28 -0.18", "H -6.73 0.41 -0.30", "C -0.15 1.82 -0.70", "O -0.11 2.98 -0.27", "O -5.53 -3.10 -1.20", "O -0.15 -3.15 -1.17", "O -3.04 1.78 -1.10", "Ru -6.82 0.85 -2.32", "Ru -2.89 -1.47 -2.42", "O 2.60 1.78 -1.20", "Ru 1.15 0.85 -2.28", "Ru 2.53 -1.44 -2.41", "Ru -1.53 4.01 -4.44", "Ru 1.22 4.00 -4.44", "Ru -0.15 1.62 -4.43", "Ru -4.26 0.89 -2.38", "Ru -6.85 -0.68 -4.42", "Ru 1.15 -0.65 -4.41", "Ru -1.46 -0.66 -4.43", "Ru -4.23 -0.67 -4.45", "Ru -1.58 5.51 -2.35", "Ru 1.27 5.51 -2.37", "Ru 2.55 3.34 -2.37", "Ru -2.88 3.32 -2.34", "Ru -0.15 -3.02 -4.49", "Ru -5.54 -3.01 -4.49", "Ru 1.28 -3.83 -2.34", "Ru -2.84 1.65 -4.45"]}, "run_times": ["the ground state of a slab in VASP, in PBEsol and then RPBE and then r²SCAN (90 atoms): 1,982 s on 16 vCPUs (AMD EPYC).", "a core hole of a slab in VASP, in PBEsol and then RPBE and then r²SCAN, 10 runs (90 atoms): 1,445 to 2,766 s each on 16 vCPUs (AMD EPYC, Intel Xeon)."]}